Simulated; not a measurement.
{"formula": "AgBS2", "space_group": "P2_1", "property": "orbital make-up of the electronic states", "method": {"name": "r²SCAN, with Löwdin's projections of the states", "program": "our DFT code", "known_error": "In our tests on 61 crystals, our DFT code and VASP agreed within 0.05 eV on a centre and 1 point on a share nine times in ten, but another choice of orbitals often changes a share by 10 to 60% of itself, and typically moves a centre by 0.1 eV, or by 0.3 for an early metal's d and 0.7 for a metal's p."}, "notes": ["Our DFT code projects the states on free atoms' orbitals, made orthogonal by Löwdin's method, and our own script averages over energy, so counts and shares are approximate.", "A shell's centre is the mean energy of the middle 80% of its filled states, over all its element's atoms, and its marks are the means around their 10% and 90% points. Its count includes its share of the bonds, so a formally empty shell has one too.", "Energies are from the valence-band top, and states are counted down to −12 eV, or −17 for B 2p and S 3p. A shell may have gaps between its marks, so its centre is a mean and needn't be a level. Weight in a distant band can pull a mark far out, and the centre too.", "The shares of the highest filled and the lowest empty state are means over any states that are degenerate with them. Those within 0.3 eV can differ, since a flatter band nearby can outweigh that state.", "The rest of the states lies in shells that aren't named, such as most elements' outer s, or in no orbital, as between the atoms. Most metals' empty p shells aren't projected on, so their neighbours' counts and shares take in part of that weight.", "The remaining notes are on the crystal's structure and ground state.", "r²SCAN puts Cu's and Ag's filled d levels too high, so such a compound's gap is typically 0.6 to 1.1 eV too narrow, and can close."], "values": {"filled_shells": {"Ag 4d": {"electrons_per_atom": 9.8, "centre_eV": -3.16, "lower_mark_eV": -4.5, "upper_mark_eV": -1.5}, "B 2p": {"electrons_per_atom": 2.2, "centre_eV": null, "lower_mark_eV": null, "upper_mark_eV": -1.9}, "S 3p": {"electrons_per_atom": 4.5, "centre_eV": -3.45, "lower_mark_eV": -6.8, "upper_mark_eV": -0.6}}, "shares_within_0.3_eV_of_the_valence_band_top_percent": {"S 3p": 70, "Ag 4d": 24, "B 2p": 2, "the rest": 5}, "shares_within_0.3_eV_of_the_conduction_band_bottom_percent": {"B 2p": 54, "S 3p": 26, "Ag 4d": 3, "the rest": 17}, "shares_of_the_highest_filled_state_percent": {"S 3p": 71, "Ag 4d": 22, "B 2p": 2, "the rest": 4}, "shares_of_the_lowest_empty_state_percent": {"B 2p": 56, "S 3p": 26, "Ag 4d": 2, "the rest": 15}}, "structure": {"cell": {"a": 4.269, "b": 4.854, "c": 7.511, "beta": 100.23}, "sites": [["Ag", "2a", 0.1778, 0, 0.1153], ["B", "2a", 0.102, 0.1016, 0.6133], ["S", "2a", 0.1599, 0.2962, 0.407], ["S", "2a", 0.2931, 0.2141, 0.8305]], "relaxed_in": "r²SCAN", "starting_structure": "a calculated one from the Alexandria database"}, "ground_state": {"method": "r²SCAN", "program": "our DFT code", "energy_above_hull_meV_per_atom": 72, "magnetic_order": "none"}, "notes_on_the_results": {"notes": ["Part of B 2p lies far down, among the s bands, which pull its lower mark down to −13.7 eV, and can pull its centre too, which comes out at −6.82 eV, so neither is given as a value.", "The remaining notes are on the crystal's structure and ground state.", "The crystal lies 72 meV per atom above another structure of this formula, one built by analogy with a form of NaBS₂, in space group R3c."]}, "run_times": {"this_property": ["Our DFT code, r²SCAN single point with density of states (8 atoms, 120 k-points, 1,248-point k-mesh for the density of states): 25 s on 16 vCPUs (AMD EPYC)."]}}